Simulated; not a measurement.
{"formula": "BaGeSi3O9", "space_group": "P-6c2", "property": "surface energy and band edges", "of": {"face": "(1 0 -1 2)", "terminations": ["O, with O at 0.90 Å and O at 1.33 Å beneath it as cut", "O, with Si at 1.54 Å beneath it as cut"]}, "method": {"name": "r²SCAN on a slab", "program": "dft"}, "notes": ["The cut isn't flat, but goes round some atoms.", "The slab's two sides differ, so its energy and stress are their means, and any pair of numbers is in the order of the terminations.", "The slab is bare and stoichiometric. A learned potential (PET-OMat) chose its cut.", "The remaining notes are on the crystal's structure and ground state.", "The gap in r²SCAN is typically 20 to 30% too narrow, by our tests."], "caution": "Some of these results are doubtful; see the notes after them.", "structure": {"cell": {"a": 6.599, "c": 9.572}, "sites": [["Ba", "2a", 0, 0, 0], ["Ge", "2c", "1/3", "2/3", 0], ["Si", "6k", 0.4529, 0.039, 0.25], ["O", "6k", 0.4075, 0.2635, 0.25], ["O", "12l", 0.1013, 0.4281, 0.1097]], "relaxed_in": "r²SCAN", "starting_structure": "a calculated one from the Materials Cloud three-dimensional crystals database, as copied in the data set Massive Atomic Diversity", "slab": {"atoms": 140, "thickness_A": 18.3, "surface_cell": {"a": 6.6, "b": 14.91, "gamma": 90.0}}}, "values": {"mean_surface_energy_J_per_m2": null, "ionisation_energy_eV": null, "electron_affinity_eV": null}, "ground_state": {"method": "r²SCAN", "program": "dft", "energy_above_hull_meV_per_atom": 0, "magnetic_order": "none"}, "notes_on_the_results": {"notes": ["As cut, the slab has an electric field inside, from a polar cut or from charge that passes between its sides, and it wasn't relaxed. Another termination of this face needn't have one. Such a field tilts a slab's levels, and makes its energy depend on its thickness. So its figures are unreliable, and none is given as a value.", "The cut breaks 6.1 Ba–O (2.76 Å) and 6.1 Ge–O (1.87 Å) bonds per nm², besides 6.1 Ba–O (3.36 Å) contacts, for the two new faces together."], "on_the_method": {"known_error": "None applies, since it gives no value."}}, "run_times": {"this_property": ["The learned potential PET-OMat, first guess at the structure, which DFT may not use (28 atoms): 11 s on 4 vCPUs (AMD EPYC).", "The learned potential PET-OMat, screening and relaxations of candidate slabs, 8 runs: from 13 s (at most 128 atoms) to 11 min (at most 200 atoms, 4 faces) on 16 vCPUs, summing to 50 min.", "r²SCAN single point, 18 runs: from 16 s (28 atoms, 44 k-points) to 20 min (224 atoms, 20 k-points, cell with vacuum) on 16 vCPUs (AMD EPYC), summing to 68 min.", "r²SCAN single point, 4 runs: from 25 s (28 atoms, 56 k-points) to 58 s (56 atoms, 24 k-points) on 4 vCPUs, summing to 2.5 min.", "r²SCAN relaxation in a fixed cell, 3 runs (cell with vacuum): from 94 s (112 atoms, 4 k-points, 9 steps) to 3.7 min (112 atoms, 6 k-points, 14 steps) on 16 vCPUs (AMD EPYC), summing to 8.8 min.", "r²SCAN single point with band energies (168 atoms, 6 k-points, bands at 12 k-points, cell with vacuum): 5.0 min on 16 vCPUs (AMD EPYC).", "r²SCAN single point with band energies, 2 runs (28 atoms, bands at 1 k-point): 17 s (18 k-points) and 21 s (48 k-points) on 4 vCPUs (AMD EPYC).", "HSE06 single point with band energies (28 atoms, 18 k-points, bands at 1 k-point): 31 s on 16 vCPUs (AMD EPYC).", "HSE06 single point (112 atoms, 4 k-points, cell with vacuum): 1.8 h on 32 vCPUs (AMD EPYC).", "Together these used 92 vCPU-hours.", "These runs were for 6 cuts of its faces together."]}}